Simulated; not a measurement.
{"formula": "HfTaNb14", "space_group": "Cmmm", "property": "relaxed structure and formation energy", "method": {"name": "r²SCAN", "program": "dft", "known_error": "On alloys and other crystals with few anions or none in our tests, it missed measured formation enthalpies by 0.05 eV per atom and volumes by 1.5% on average. Its competing phases and elements may have used any of our builds. Put on one zero, their energies agreed within 0.13 meV per atom in nine of ten, but about one magnetic run in fifty ended in another state."}, "notes": ["A learned potential took the relaxation's first steps, and DFT finished it. No distortion of lower symmetry was looked for, except any that an order of spins or orbitals brings, so the crystal may be unstable against one.", "The values with spin–orbit coupling rest on a further run, with no atom moved. All the others leave it out.", "The hull is built from a list of measured and predicted phases of these elements, in the same method. Most of those were relaxed by a learned potential and then loosely by DFT, which in a few left the potential's cell as it was.", "In our tests the cohesive energies of 22 transition metals missed by 0.4 eV per atom on average, and a compound carries its elements' errors in proportion.", "The states at the Fermi level are averaged over about 0.1 eV.", "A label such as Nb1 counts that element's sites, in the structure's order.", "The formation energy is relative to hcp Hf, bcc Ta and bcc Nb.", "Our list of phases has no other structure of this formula, so none was compared."], "values": {"formation_energy_eV_per_atom": 0.018, "energy_above_hull_meV_per_atom": 19, "cohesive_energy_eV_per_atom": 6.51, "band_gap_eV": 0.0, "states_at_fermi_level_per_eV_per_atom": 1.4, "unenhanced_sommerfeld_coefficient_mJ_per_K2_per_mol_of_atoms": 3.29, "density_g_per_cm3": 9.44, "volume_Å3_per_atom": 18.24, "magnetic_order": "none", "formation_energy_with_spin_orbit_eV_per_atom": 0.017, "band_gap_with_spin_orbit_eV": 0.0, "states_at_fermi_level_with_spin_orbit_per_eV_per_atom": 1.4, "dimensions_of_bonding": 3, "is_polar": false, "nearest_neighbours_Å": {"Nb–Nb": 2.78, "Hf–Nb": 2.89, "Ta–Nb": 2.89}, "neighbours": {"Hf": "12 Nb (4 at 2.89, 4 at 2.93 and 4 at 3.29 Å) and 2 Ta at 3.32 Å", "Ta": "12 Nb (4 at 2.89, 4 at 2.91 and 4 at 3.30 Å) and 2 Hf at 3.32 Å", "Nb1, Nb2 and Nb4": "14 Nb (8 at 2.78 to 2.89 and 6 at 3.26 to 3.34 Å)", "Nb3": "10 Nb (4 at 2.83, 2 at 3.32 and 4 at 3.37 Å), 2 Hf at 2.89 Å and 2 Ta at 2.89 Å", "Nb5": "12 Nb (8 at 2.83 to 2.90 and 4 at 3.32 to 3.34 Å), 1 Hf at 3.29 Å and 1 Ta at 3.30 Å", "Nb6": "12 Nb (6 at 2.78 to 2.90 and 6 at 3.26 to 3.37 Å), 1 Ta at 2.91 Å and 1 Hf at 2.93 Å"}, "lowest_mixture_of_other_formulas": [{"formula": "TaNb15", "space_group": "Cmmm", "share_of_atoms": 0.906, "formation_energy_eV_per_atom": -0.001, "structure_is_by_analogy": true}, {"formula": "Hf", "share_of_atoms": 0.062}, {"formula": "Ta3Nb13", "space_group": "Amm2", "share_of_atoms": 0.031, "formation_energy_eV_per_atom": -0.003, "structure_is_from": "Alexandria"}], "energy_above_that_mixture_meV_per_atom": 19}, "structure": {"cell": {"a": 6.638, "b": 9.464, "c": 9.291}, "sites": [["Hf", "2a", 0, 0, 0], ["Ta", "2b", 0.5, 0, 0], ["Nb", "2c", 0.5, 0, 0.5], ["Nb", "2d", 0, 0, 0.5], ["Nb", "4e", 0.25, 0.25, 0], ["Nb", "4f", 0.25, 0.25, 0.5], ["Nb", "8n", 0, 0.249, 0.2469], ["Nb", "8o", 0.2536, 0, 0.2584]], "relaxed_in": "r²SCAN", "before_relaxation": {"source": "a calculated one from the Alexandria database", "space_group": "Cmmm", "cell": {"a": 6.635, "b": 9.519, "c": 9.349}, "sites": [["Hf", "2a", 0, 0, 0], ["Ta", "2b", 0.5, 0, 0], ["Nb", "2c", 0.5, 0, 0.5], ["Nb", "2d", 0, 0, 0.5], ["Nb", "4e", 0.25, 0.25, 0], ["Nb", "4f", 0.25, 0.25, 0.5], ["Nb", "8n", 0, 0.2489, 0.2471], ["Nb", "8o", 0.2538, 0, 0.2578]]}}, "notes_on_the_results": {"notes": ["The relaxed crystal is itself among the listed phases, one from Alexandria.", "No lower state came from starting with parallel or opposed spins."]}, "run_times": {"relaxation_and_ground_state": ["The learned potential PET-MAD, first guess at the structure, which DFT may not use (16 atoms): 14 s on 4 vCPUs (AMD EPYC).", "r²SCAN single point, 2 runs (16 atoms): 16 s (108 k-points, light settings) and 23 s (32 k-points, spin-polarised) on 4 vCPUs (AMD EPYC).", "r²SCAN single point, 12 runs (16 atoms): from 9 s (108 k-points, spin-polarised, light settings) to 30 s (768 k-points) on 16 vCPUs (AMD EPYC), summing to 2.8 min.", "r²SCAN relaxation, 2 runs (16 atoms): 17 s (144 k-points, 6 steps) and 93 s (768 k-points, 5 steps) on 16 vCPUs.", "r²SCAN single point with band energies (16 atoms, 144 k-points, bands at 140 k-points): 20 s on 16 vCPUs (AMD EPYC).", "r²SCAN single point with density of states (16 atoms, 90 k-points, 720-point k-mesh for the density of states): 17 s on 16 vCPUs (AMD EPYC).", "r²SCAN+SOC single point with density of states (16 atoms, 90 k-points, 720-point k-mesh for the density of states): 60 s on 16 vCPUs (AMD EPYC).", "Together these used 1.7 vCPU-hours."]}}